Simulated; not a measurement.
{"material": "amorphous SiO₂/largely crystalline HfO₂ with an oxide layer of 75% Ag and 25% Mg", "family": "dipole layers between amorphous silica and largely crystalline hafnia", "design": {"dopant": "Mg", "codopant": "Ag", "share": 75}, "added_cations_1e14_per_cm2": {"Ag": 5.44, "Mg": 1.81}, "method": "Learned potentials made this structure. NEP89 quenched the two films, and PET-MAD relaxed them, and then, with every mass set to 25 u, melted the middle of the stack at 5000 K, held it at 3200 K for 4.5 ps, cooled it to 1400 K in 9 ps and then to 100 K, and relaxed it. r²SCAN at 500 eV (PAW, Γ point, dipole correction) then relaxed it for up to 12 steps, towards 0.12 eV/Å. Atoms tagged 0 stayed where the potentials put them, and those tagged 2 moved as one body. The undoped stacks' and crystalline oxides' values were calculated beforehand in the DFT code, with the same PAW files. A threshold shift is the vacuum step of a blank, which is the same stack with a layer of HfO₂, less this stack's.", "check_against_measurements": "This method missed its check: for six elements, differences between mean shifts were 0.32 V off, where 0.25 was allowed and predicting no change gives 0.44. That supports a large change's direction, and not its size. The other quantities are unchecked. No measured shift was compared for Ag.", "limits": "There is no silicon channel, gate metal or fixed charge, and the layer was put at the interface by hand. The potentials have no explicit long-range electrostatics. PET-MAD's energies favour large dipoles more than r²SCAN's do, so it probably exaggerates differences between layers. The slab's free faces can set its gap. The melt's height is fixed by an assumed volume for each oxide, which the added thickness mostly repeats.", "note": "This is one small glass. Its step scatters from glass to glass by 0.6 to 1.2 V, depending on the layer, so only the mean of many is a prediction. A state's shares are as the DFT code divides it among the atoms, and another division would give other shares.", "zero_of_the_shifts": "The blank only adds HfO₂ to HfO₂, which should shift nothing, yet its vacuum step lies 0.26 ± 0.05 V from that of the stack with no layer, for an unknown cause. So the zero of these shifts is unsure by about that much, and those from the blank were mostly more negative than the measured ones.", "threshold_shift_of_all_cells_V": {"mean": -0.831, "standard_error": 0.078, "cells": 123, "mean_from_the_stack_with_no_layer": -0.569}, "r2SCAN": {"vacuum_step_hafnia_less_silica_eV": -0.801, "slab_gap_eV": 2.92, "highest_filled_state_shares": {"Si": 0.02, "O": 0.39, "Hf": 0.01, "Ag": 0.58, "Mg": 0.0}, "lowest_empty_state_shares": {"Si": 0.04, "O": 0.46, "Hf": 0.1, "Ag": 0.39, "Mg": 0.01}, "threshold_shift_V": -0.44, "largest_force_left_eV_per_angstrom": 0.088, "dopants": {"Ag": {"effective_coordination_number": 3.01, "oxygen_bond_angstrom": 2.261, "share_of_its_oxygens_on_Si": 0.63, "share_of_its_oxygens_on_Hf": 0.58}, "Mg": {"effective_coordination_number": 5.14, "oxygen_bond_angstrom": 2.08, "share_of_its_oxygens_on_Si": 0.09, "share_of_its_oxygens_on_Hf": 1.0}}, "Si_O_Si_bridges": 44, "oxygens_on_one_Si": 9, "O_O_bonds": 0}, "structure_from_the_learned_potentials": {"cell_angstrom": [10.5, 10.5, 28.0], "elements": "Si Si O O O O Si Si O Si Si Si O O Si O O O O O Si Si Si O Si Si O O Si Si O Si O O O O O Si Si O O O O O O O O O O O Si O Si O O O Si O O O Si O O O O O O O O Si Si O O O O O Hf Hf Hf O O O Hf O O O O O Hf O Hf O Hf O O O O Hf O O Hf O Hf Hf Hf O O Hf Hf O Hf O O O O O Hf O O O O O Hf Hf Hf O Hf O Hf O O O O O O Hf O O O O O Hf O Hf O Ag Mg O Ag O Ag O Ag Mg Ag Ag O", "tags": "1110111010001000001010101001111100010000111001100100101001011110011001011121111112121222212121211222122211121122221211122121211222111122222211211111111111111", "positions_angstrom": [[2.847, 9.728, 12.759], [8.081, 1.12, 8.956], [2.142, 5.732, 9.376], [2.651, 1.291, 7.014], [2.078, 8.417, 13.286], [8.35, 5.948, 15.928], [5.539, 7.012, 10.174], [8.625, 1.405, 5.904], [9.986, 6.845, 14.029], [2.862, 2.906, 6.944], [1.826, 6.92, 8.297], [10.411, 3.842, 5.854], [5.915, 6.537, 11.68], [6.499, 3.457, 7.178], [7.624, 4.631, 7.222], [4.256, 3.054, 6.023], [7.015, 5.874, 6.398], [8.949, 10.359, 5.482], [6.968, 7.838, 9.861], [7.37, 8.236, 5.356], [8.97, 1.584, 11.419], [3.783, 0.12, 7.051], [3.492, 4.793, 9.497], [3.461, 9.398, 6.02], [8.858, 5.759, 14.435], [7.291, 8.768, 8.562], [8.755, 1.414, 7.547], [1.651, 2.912, 12.224], [3.309, 3.066, 12.164], [7.896, 3.985, 10.183], [7.55, 1.259, 12.064], [7.152, 5.514, 11.964], [2.096, 7.242, 5.151], [6.136, 8.044, 7.672], [7.091, 1.838, 5.418], [4.143, 1.695, 12.087], [9.135, 4.276, 6.767], [0.604, 6.722, 5.638], [6.324, 7.329, 6.208], [3.176, 3.6, 8.403], [0.672, 2.293, 14.671], [2.063, 0.572, 13.323], [7.317, 2.459, 9.461], [7.843, 4.937, 8.785], [9.776, 2.42, 5.272], [8.512, 5.522, 11.064], [1.781, 8.305, 9.174], [1.421, 3.504, 6.437], [3.222, 7.095, 7.474], [9.19, 3.14, 10.901], [3.409, 7.758, 5.996], [8.639, 8.682, 7.603], [10.078, 3.248, 15.449], [4.869, 7.239, 5.487], [4.32, 8.057, 10.185], [10.0, 7.893, 5.373], [8.78, 8.806, 5.954], [2.802, 9.835, 11.117], [7.026, 10.352, 8.81], [6.645, 4.09, 11.302], [0.982, 1.745, 13.168], [9.619, 4.306, 14.307], [4.314, 9.893, 13.508], [5.224, 0.85, 6.827], [3.758, 9.966, 8.512], [3.711, 3.316, 13.744], [3.523, 4.15, 10.993], [0.204, 5.249, 5.018], [0.657, 6.54, 7.256], [3.142, 9.06, 9.732], [5.748, 2.313, 6.306], [9.188, 0.684, 10.057], [8.005, 9.638, 15.492], [3.394, 4.559, 17.416], [7.783, 2.557, 22.977], [5.958, 7.728, 17.049], [7.365, 6.255, 17.589], [2.193, 10.156, 17.05], [2.438, 6.444, 17.658], [5.722, 2.622, 19.191], [3.084, 0.711, 18.508], [2.533, 6.062, 22.971], [4.877, 4.576, 18.802], [10.224, 2.56, 22.92], [3.745, 6.247, 19.137], [7.785, 6.056, 22.972], [2.526, 9.561, 22.974], [10.178, 7.813, 20.963], [8.929, 7.809, 22.55], [3.118, 8.434, 17.739], [6.342, 9.557, 21.45], [0.816, 2.606, 19.377], [8.93, 0.806, 22.552], [0.782, 9.552, 15.57], [7.455, 4.304, 21.16], [6.053, 0.748, 17.25], [6.223, 6.051, 19.307], [3.676, 0.808, 22.55], [4.928, 0.807, 20.965], [7.458, 0.805, 21.164], [1.044, 7.743, 14.884], [4.929, 7.806, 20.963], [3.676, 7.81, 22.547], [3.679, 4.309, 22.551], [10.085, 0.984, 18.864], [5.942, 9.546, 19.246], [2.692, 6.802, 15.595], [1.093, 6.062, 21.444], [4.473, 1.406, 14.273], [0.993, 6.006, 19.217], [6.343, 6.056, 21.449], [7.456, 7.808, 21.162], [4.928, 4.308, 20.967], [10.18, 0.808, 20.964], [8.352, 8.086, 18.071], [10.225, 6.061, 22.917], [7.141, 9.466, 17.227], [0.632, 0.98, 17.198], [10.142, 1.214, 12.487], [2.206, 7.812, 21.156], [2.208, 0.812, 21.158], [3.373, 0.701, 15.785], [6.342, 2.554, 21.45], [7.112, 2.464, 16.908], [1.09, 9.562, 21.444], [8.755, 2.762, 18.507], [4.936, 0.787, 18.922], [10.22, 9.562, 22.919], [1.093, 2.56, 21.446], [2.531, 2.561, 22.976], [0.186, 3.987, 16.758], [8.964, 5.8, 18.767], [6.402, 4.351, 17.308], [8.836, 2.242, 15.8], [4.967, 9.557, 22.917], [8.93, 4.306, 22.547], [4.973, 2.557, 22.924], [4.975, 6.061, 22.923], [7.778, 9.558, 22.982], [2.207, 4.31, 21.16], [0.595, 7.318, 17.035], [10.148, 4.168, 18.749], [10.179, 4.306, 20.961], [10.154, 7.634, 18.776], [6.003, 2.207, 15.204], [4.699, 8.425, 15.241], [9.663, 0.231, 15.962], [4.87, 5.695, 9.372], [0.13, 4.881, 11.773], [0.504, 9.53, 19.161], [7.55, 0.094, 13.741], [8.594, 0.252, 17.817], [3.266, 5.015, 14.773], [4.83, 7.856, 18.942], [5.665, 1.174, 10.644], [2.518, 2.669, 16.848], [7.522, 5.708, 13.517]]}, "structure_after_r2SCAN": {"cell_angstrom": [10.5, 10.5, 28.0], "elements": "Si Si O O O O Si Si O Si Si Si O O Si O O O O O Si Si Si O Si Si O O Si Si O Si O O O O O Si Si O O O O O O O O O O O Si O Si O O O Si O O O Si O O O O O O O O Si Si O O O O O Hf Hf Hf O O O Hf O O O O O Hf O Hf O Hf O O O O Hf O O Hf O Hf Hf Hf O O Hf Hf O Hf O O O O O Hf O O O O O Hf Hf Hf O Hf O Hf O O O O O O Hf O O O O O Hf O Hf O Ag Mg O Ag O Ag O Ag Mg Ag Ag O", "tags": "1110111010001000001010101001111100010000111001100100101001011110011001011121111112121222212121211222122211121122221211122121211222111122222211211111111111111", "positions_angstrom": [[2.721, 9.795, 12.706], [8.069, 1.126, 8.955], [2.13, 5.734, 9.36], [2.651, 1.291, 7.014], [1.908, 8.515, 13.236], [8.182, 5.991, 15.9], [5.494, 7.04, 10.148], [8.625, 1.405, 5.904], [9.714, 7.012, 13.957], [2.862, 2.906, 6.944], [1.826, 6.92, 8.297], [10.411, 3.842, 5.854], [5.816, 6.54, 11.652], [6.499, 3.457, 7.178], [7.624, 4.631, 7.222], [4.256, 3.054, 6.023], [7.015, 5.874, 6.398], [8.949, 10.359, 5.482], [6.938, 7.852, 9.863], [7.37, 8.236, 5.356], [8.904, 1.608, 11.409], [3.783, 0.12, 7.051], [3.488, 4.819, 9.467], [3.461, 9.398, 6.02], [8.684, 5.847, 14.4], [7.291, 8.768, 8.562], [8.755, 1.414, 7.547], [1.569, 2.955, 12.115], [3.226, 3.113, 12.098], [7.854, 4.004, 10.188], [7.458, 1.256, 11.968], [7.029, 5.501, 11.946], [2.096, 7.242, 5.151], [6.136, 8.044, 7.672], [7.091, 1.838, 5.418], [4.073, 1.752, 12.015], [9.135, 4.276, 6.767], [0.604, 6.722, 5.638], [6.324, 7.329, 6.208], [3.176, 3.6, 8.403], [0.623, 2.47, 14.598], [1.979, 0.665, 13.262], [7.302, 2.468, 9.436], [7.843, 4.937, 8.785], [9.776, 2.42, 5.272], [8.407, 5.533, 11.08], [1.753, 8.317, 9.143], [1.421, 3.504, 6.437], [3.222, 7.095, 7.474], [9.135, 3.17, 10.916], [3.409, 7.758, 5.996], [8.639, 8.682, 7.603], [9.981, 3.377, 15.367], [4.869, 7.239, 5.487], [4.271, 8.078, 10.187], [10.0, 7.893, 5.373], [8.78, 8.806, 5.954], [2.711, 9.883, 11.066], [7.026, 10.352, 8.81], [6.557, 4.08, 11.258], [0.903, 1.842, 13.123], [9.555, 4.46, 14.228], [4.192, 9.95, 13.437], [5.224, 0.85, 6.827], [3.758, 9.966, 8.512], [3.588, 3.377, 13.68], [3.51, 4.209, 10.968], [0.204, 5.249, 5.018], [0.657, 6.54, 7.256], [3.1, 9.079, 9.718], [5.748, 2.313, 6.306], [9.192, 0.722, 10.051], [7.775, 9.737, 15.429], [3.152, 4.709, 17.317], [7.463, 2.736, 22.879], [5.728, 7.875, 16.958], [7.122, 6.404, 17.508], [1.998, 10.31, 16.915], [2.172, 6.57, 17.562], [5.451, 2.802, 19.159], [2.844, 0.856, 18.402], [2.213, 6.24, 22.872], [4.632, 4.726, 18.698], [9.904, 2.739, 22.822], [3.483, 6.409, 19.023], [7.465, 6.234, 22.874], [2.206, 9.74, 22.876], [9.858, 7.991, 20.865], [8.609, 7.988, 22.451], [2.876, 8.568, 17.576], [6.022, 9.736, 21.351], [0.55, 2.781, 19.281], [8.61, 0.985, 22.454], [0.578, 9.71, 15.441], [7.135, 4.482, 21.062], [5.862, 0.961, 17.183], [5.953, 6.219, 19.201], [3.356, 0.987, 22.452], [4.608, 0.986, 20.867], [7.138, 0.983, 21.066], [0.794, 7.875, 14.807], [4.609, 7.985, 20.865], [3.356, 7.988, 22.449], [3.359, 4.488, 22.453], [9.87, 1.142, 18.747], [5.666, 9.718, 19.138], [2.38, 6.837, 15.483], [0.773, 6.24, 21.346], [4.377, 1.476, 14.179], [0.727, 6.173, 19.117], [6.023, 6.234, 21.35], [7.136, 7.987, 21.064], [4.608, 4.486, 20.868], [9.86, 0.987, 20.866], [8.095, 8.251, 17.993], [9.905, 6.24, 22.819], [6.891, 9.631, 17.151], [0.429, 1.122, 17.091], [10.04, 1.274, 12.52], [1.886, 7.991, 21.057], [1.888, 0.99, 21.06], [3.248, 0.805, 15.694], [6.022, 2.733, 21.352], [6.959, 2.625, 16.777], [0.77, 9.74, 21.346], [8.526, 2.94, 18.355], [4.692, 0.975, 18.821], [9.9, 9.74, 22.821], [0.773, 2.739, 21.348], [2.211, 2.74, 22.877], [0.037, 4.139, 16.687], [8.71, 5.972, 18.688], [6.175, 4.482, 17.225], [8.716, 2.386, 15.67], [4.647, 9.736, 22.819], [8.61, 4.484, 22.449], [4.653, 2.736, 22.825], [4.655, 6.24, 22.825], [7.458, 9.736, 22.884], [1.887, 4.489, 21.062], [0.338, 7.516, 16.937], [9.903, 4.341, 18.648], [9.859, 4.485, 20.863], [9.892, 7.806, 18.681], [5.914, 2.312, 15.047], [4.505, 8.488, 15.155], [9.444, 0.345, 15.865], [4.856, 5.728, 9.317], [0.016, 4.947, 11.857], [0.239, 9.698, 19.088], [7.365, 0.084, 13.625], [8.373, 0.425, 17.689], [3.047, 5.114, 14.614], [4.565, 8.013, 18.829], [5.562, 1.269, 10.533], [2.41, 2.79, 16.73], [7.341, 5.68, 13.511]]}, "run_times": ["melt and quench of 2 cells with the learned potential PET-MAD, 64 runs (157 atoms): 2,581 to 6,597 s each on 4 vCPUs (AMD EPYC, Intel Xeon).", "r²SCAN relaxation, 125 runs (157 atoms): 120 to 1,118 s each on 16 vCPUs (AMD EPYC, Intel Xeon).", "HSE06 single point, 4 runs (157 atoms): 373 to 488 s each on 16 vCPUs (AMD EPYC)."]}